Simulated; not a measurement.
{"formula": "KPuO2(NO3)3", "space_group": "C2/c", "property": "magnetic ground state among collinear orders", "method": {"name": "r²SCAN", "program": "dft", "known_error": "On compounds of Ce, Yb and the actinides in our tests, it told rightly whether a magnet has a net moment or is an antiferromagnet in 29 of 41, and gave moments to 30 of 43 that have no magnetic order."}, "notes": ["The moments are spins alone, and a site's is that within a sphere whose radius is about 0.4 of its atom's shortest bond.", "A label such as O4 counts that element's sites, in the structure's order.", "The values with spin–orbit coupling rest on a further run, with no atom moved and the spins started along c. All the others leave it out. A small change in an actinide's spin doesn't show that the coupling matters little.", "A partly filled 5f shell has several states in r²SCAN, and a calculation can end in one that is up to 0.1 eV per atom above the lowest, with another gap and another ranking of the magnetic orders.", "The moments on plutonium are the spins alone, without the orbital moment, which opposes the spin and is usually as large or larger. The real moments on plutonium, and their order, may be quite different, or they may vanish.", "This is the lowest state found from ten collinear starts.", "r²SCAN puts the filled 5f levels of plutonium too high and the empty ones too low, so the real gap may be much wider than r²SCAN's, as it was by 1.5 to 2 eV in our tests of three dioxides.", "With spin–orbit coupling a gap in r²SCAN is usually too narrow, so it needn't be nearer the real one than the gap without."], "caution": "Some of these results are doubtful; see the notes after them.", "values": {"magnetic_order": "ferromagnetic", "kind_of_order_is_decided_in_this_method": false, "net_moment_μB_per_formula_unit": 2.0, "magnetisation_T": 0.1, "site_moments_μB": {"Pu": 1.62, "O4": -0.1}, "with_spin_orbit": {"sizes_of_spin_moments_μB": {"Pu": 1.53}, "net_spin_moment_μB_per_formula_unit": 1.91}, "without_it_on_the_same_k_points": {"sizes_of_spin_moments_μB": {"Pu": 1.62}, "net_spin_moment_μB_per_formula_unit": 2.0}}, "structure": {"cell": {"a": 13.56, "b": 9.395, "c": 7.885, "beta": 116.37}, "sites": [["K", "4c", 0.25, 0.25, 0], ["Pu", "4e", 0, 0.2392, 0.25], ["N", "4e", 0, 0.5456, 0.25], ["N", "8f", 0.1619, 0.0815, 0.5689], ["O", "4e", 0, 0.6747, 0.25], ["O", "8f", 0.071, 0.4733, 0.3861], ["O", "8f", 0.0952, 0.0202, 0.4167], ["O", "8f", 0.0969, 0.2399, 0.1624], ["O", "8f", 0.1492, 0.2152, 0.576], ["O", "8f", 0.2328, 0.0165, 0.6988]], "relaxed_in": "r²SCAN", "starting_structure": "a guess, made by putting other elements into another crystal's structure, and relaxing or resizing it with learned potentials"}, "ground_state": {"method": "r²SCAN", "program": "dft", "energy_above_hull_meV_per_atom": 0}, "notes_on_the_results": {"notes": ["The lowest orders that were compared lie within 1 meV per magnetic atom of each other, so in this method the crystal would order only below about 10 K, if at all, unless other pairs of spins couple more strongly.", "The magnetic order is undecided, since the lowest states are too close to rank with confidence. One of them has opposed spins and no net moment, and the values are for another."]}}